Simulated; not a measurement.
{"formula": "CaPd4P3", "space_group": "P4/mmm", "property": "Bader charges", "method": {"name": "r²SCAN, with Bader's analysis of the density", "program": "our DFT code", "known_error": "In our tests on over 100 crystals, our DFT code's and VASP's mean charges of an element differed by 0.01 e in the median, and by about 0.3 e at most, in perchlorates, where our DFT code's match a calculation with all the electrons."}, "notes": ["Sites are numbered by element in the order of the structure's list, and are given only where an element's atoms differ by 0.05 e or more.", "A Bader charge is not an oxidation state: in a salt it's usually smaller, and in an alloy it also counts how the atoms share the space.", "Our own script averages the atoms' charges, and gives any maximum of the density on a bond between two like atoms of a non-metal or metalloid to those atoms.", "Electrons between the atoms, as in an electride, count as an atom's unless the density has a maximum there."], "structure": {"cell": {"a": 4.115, "c": 7.63}, "sites": [["Ca", "1a", 0, 0, 0], ["Pd", "4i", 0, 0.5, 0.3154], ["P", "1b", 0, 0, 0.5], ["P", "2h", 0.5, 0.5, 0.1426]], "relaxed_in": "r²SCAN", "starting_structure": "a calculated one from the Alexandria database"}, "values": {"mean_charges_e": {"Ca": 1.42, "Pd": -0.12, "P": -0.32}, "charges_of_unlike_sites_e": {"P1": -0.12, "P2": -0.42}, "mean_basin_volumes_Å3": {"Ca": 12.6, "Pd": 17.0, "P": 16.2}}, "ground_state": {"method": "r²SCAN", "program": "our DFT code", "energy_above_hull_meV_per_atom": 39, "magnetic_order": "none"}, "run_times": {"this_property": ["Our DFT code, r²SCAN single point with Bader charges (8 atoms, 720 k-points): 20 s on 4 vCPUs (AMD EPYC)."]}}